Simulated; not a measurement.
{"formula": "CsNaBa2Cl6", "space_group": "R3", "property": "electric field gradients and quadrupole couplings", "method": {"name": "r²SCAN+rVV10", "program": "dft", "known_error": "In our tests on 74 crystals, 83 quadrupole couplings of various elements lay typically 10% from the measured ones, and within 25% four times in five, though small ones can be far off."}, "notes": ["The gradients are for atoms at rest. Vzz is the tensor's principal value of largest size. A coupling is the size of eQVzz/h, for the isotope's tabulated quadrupole moment Q (Stone, IAEA, INDC(NDS)-0833, 2021). A site's number counts its element's sites in the structure's order.", "The remaining notes are on the crystal's structure and ground state.", "The gap of a halide in r²SCAN+rVV10 is typically 25 to 35% too narrow, by our tests."], "structure": {"cell": {"a": 7.828, "c": 20.22}, "sites": [["Cs", "3a", 0, 0, 0], ["Na", "3a", 0, 0, 0.4735], ["Ba", "3a", 0, 0, 0.2677], ["Ba", "3a", 0, 0, 0.7817], ["Cl", "9b", 0.0247, 0.3399, 0.5385], ["Cl", "9b", 0.0395, 0.6122, 0.0436]], "relaxed_in": "r²SCAN+rVV10", "starting_structure": "a calculated one from the Alexandria database"}, "values": {"sites": {"Cs": {"Vzz_1e21_V_per_m2": 6.68, "asymmetry": 0.0, "isotope": "133Cs", "quadrupole_coupling_size_MHz": 0.554, "highest_NQR_line_MHz": 0.119}, "Na": {"Vzz_1e21_V_per_m2": 0.019, "asymmetry": 0.0, "isotope": "23Na", "quadrupole_coupling_size_MHz": 0.048, "highest_NQR_line_MHz": 0.024}, "Ba1": {"Vzz_1e21_V_per_m2": 1.05, "asymmetry": 0.0, "isotope": "137Ba", "quadrupole_coupling_size_MHz": 5.97, "highest_NQR_line_MHz": 2.98}, "Ba2": {"Vzz_1e21_V_per_m2": 3.76, "asymmetry": 0.0, "isotope": "137Ba", "quadrupole_coupling_size_MHz": 21.4, "highest_NQR_line_MHz": 10.7}, "Cl1": {"Vzz_1e21_V_per_m2": -1.45, "asymmetry": 0.11, "Vzz_axis": "at 83° to its shortest bond (to Na)", "isotope": "35Cl", "quadrupole_coupling_size_MHz": 2.87, "highest_NQR_line_MHz": 1.44}, "Cl2": {"Vzz_1e21_V_per_m2": 1.73, "asymmetry": 0.34, "Vzz_axis": "towards a neighbouring Ba", "isotope": "35Cl", "quadrupole_coupling_size_MHz": 3.42, "highest_NQR_line_MHz": 1.74}}}, "ground_state": {"method": "r²SCAN+rVV10", "program": "dft", "energy_above_hull_meV_per_atom": 119, "magnetic_order": "none"}, "notes_on_the_results": {"notes": ["By Löwdin's projections, Cl1's p orbital along the axis of Vzz holds 1.87 electrons, and the two across it 1.85 each on average; Cl2's p orbital along the axis of Vzz holds 1.81 electrons, and the two across it 1.87 each on average. These counts move charge from anions to cations, so they compare only between sites with like neighbours, and to about 0.03 electron. In our tests an imbalance of under 0.2 electron followed the gradient poorly."]}, "run_times": {"this_property": ["r²SCAN+rVV10 single point with electric field gradients (10 atoms, 5×5×5 k-mesh): 21 s on 4 vCPUs (AMD EPYC).", "r²SCAN+rVV10 single point (10 atoms, 5×5×5 k-mesh): 27 s on 4 vCPUs (AMD EPYC).", "Together these used 3.2 vCPU-minutes."]}}